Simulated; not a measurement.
{"series": "S in place of the N on the dangling bonds in a stack of Al₂SiO₅ on GaN(0001)", "what_changes": "the site", "about": "These values are gathered from the members' own records, and the series may have further members that aren't given here. A pair of members is compared in the methods that have both. The methods disagree on it if two put it in opposite orders, each by more than any stated margin, and it's otherwise too close to tell if one is within that margin. Signs are counted likewise. A percentage is null where the mean size is within the margin. Agreement between methods doesn't show that they're right.", "quantities": [{"quantity": "the energy that passivation takes up, in eV, with atoms exchanged with their elements and the Fermi level at mid-gap in GaN", "methods_and_checks": ["Plane-wave PAW DFT, with waves that fade out about a cutoff of 510 eV and end at 561, the one k-point (¼, ¼, ¼) and 0.01 eV of Gaussian smearing. The meta-GGA r²SCAN and the screened hybrid HSE06 each relaxed all the atoms, at a fixed lattice. The learned potential PET-MAD proposed the forms. Each defect is in its lowest held charge, and a group such as OH is whole unless a note says otherwise. A layer's band edges are calculated apart, in the same functional on a k-mesh, and lined up by the potential at its inner atoms. They are the bulk material's, and lack a thin layer's confinement, though a monolayer's are those of the lone sheet. A crystal's have r²SCAN's shift from spin–orbit coupling, which nothing else has, and a glass's lie in the tails of its bands. Against 10 measured activation energies of H₂'s reaction with dangling bonds and of the H's loss, with zero-point terms, HSE06 was 0.35 eV off on average (16% of their size). That missed our marks, but beat predicting no change between like cases. The others' mean misses were: HISS 0.36 eV (17%), r²SCAN 0.39 eV (18%). At the Si and Ge of a channel, its barriers counted from H₂ in the gas were on average 0.33 eV too low (21%), and its energies to free an H atom 0.48 eV too high (18%). Some of the measured barriers count from H₂ dissolved in the oxide, which could move that first error by 0.1 eV (6%) either way. Those are all in Si, SiGe, SiC or SiO₂, and no other material's, passivant's or step's energy was checked. r²SCAN's anharmonic X–H stretches were on average 2.6% from 12 measured ones, some of them on free surfaces. That failed our check, as it did no better between like cases than predicting no change. Against 10 measured levels of dangling bonds at Si and SiC under SiO₂, HSE06 was 0.58 eV off on average (28% of the gap). That failed our check, as it did no better between like cases than predicting no change. On Si its +1/0 levels were on average 0.31 eV too low (28%), and its 0/−1 levels 0.13 eV too high (12%). On SiC those of a C adatom over a second-layer C, which may not be the measured centre, were 2.01 eV too high (62%). On the hollow site, which was tried afterwards, its +1/0 level was 0.43 eV too low (13%), and its 0/−1 level 0.92 eV too high (28%). Against 46 measured levels of main-group defects in bulk crystals, placed in the middle of such stacks' channels, HSE06 gave a value for 43, and was 0.13 eV off on average (7% of the gap). That missed our marks, but beat predicting no change between like cases. Against 24 measured levels of transition metals placed likewise, HSE06 was 0.18 eV off on average (13% of the gap). That passed our check. Against 9 measured levels in insulators, which are less surely assigned, HSE06 gave a value for 7, and was 0.54 eV off on average (8% of the insulator's calculated gap), mostly too low. That missed our marks, but beat predicting no change between like cases. Against 36 measured valence offsets at insulators, HSE06 was 0.73 eV off on average (36% of their size), mostly too low. That missed our marks, but beat predicting no change between like cases. HSE06's isotropic hyperfine couplings were a median of 22% from 9 measured ones. That missed our marks, but beat predicting no change between like cases."], "members": [{"member": "a dangling bond on N, backed by three Ga, at H166, 1.2 Å into the GaN from interface 2, the N face, (000-1), of GaN under Al₂SiO₅", "note": "At mid-gap HSE06 has the charge −1 when bare, and 0 with the passivant.", "HSE06": -1.92, "HISS": -1.98, "r²SCAN": -1.64}, {"member": "a dangling bond on N, backed by three Ga, at H167, 1.2 Å into the GaN from interface 2, the N face, (000-1), of GaN under Al₂SiO₅", "HSE06": -1.81, "HISS": -1.88, "r²SCAN": -1.57}], "agreement": {"margin": 0.05, "all methods": {"on_each_member's_sign": {"agree": 2, "disagree": 0}, "on_each_pair's_order": {"agree": 1, "disagree": 0}}, "HISS against HSE06": {"on_each_member's_sign": {"agree": 2, "disagree": 0}, "on_each_pair's_order": {"agree": 1, "disagree": 0}, "mean_difference": -0.065, "mean_absolute_difference_as_percent_of_the_mean_size": 3.5, "mean_absolute_difference_in_changes_between_members_as_percent_of_their_mean_size": 9.1}, "r²SCAN against HSE06": {"on_each_member's_sign": {"agree": 2, "disagree": 0}, "on_each_pair's_order": {"agree": 1, "disagree": 0}, "mean_difference": 0.26, "mean_absolute_difference_as_percent_of_the_mean_size": 13.9, "mean_absolute_difference_in_changes_between_members_as_percent_of_their_mean_size": 36.4}}}]}